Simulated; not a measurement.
{"formula": "Mg5NbRh6", "space_group": "Cmmm", "property": "Bader charges", "method": {"name": "r²SCAN, with Bader's analysis of the density", "program": "our DFT code", "known_error": "In our tests on over 100 crystals, our DFT code's and VASP's mean charges of an element differed by 0.01 e in the median, and by about 0.3 e at most, in perchlorates, where our DFT code's match a calculation with all the electrons."}, "notes": ["Sites are numbered by element in the order of the structure's list, and are given only where an element's atoms differ by 0.05 e or more.", "A Bader charge is not an oxidation state: in a salt it's usually smaller, and in an alloy it also counts how the atoms share the space.", "Our own script averages the atoms' charges, and gives any maximum of the density on a bond between two like atoms of a non-metal or metalloid to those atoms.", "Electrons between the atoms, as in an electride, count as an atom's unless the density has a maximum there."], "structure": {"cell": {"a": 4.389, "b": 13.101, "c": 6.227}, "sites": [["Mg", "2a", 0, 0, 0], ["Mg", "4i", 0, 0.3331, 0], ["Mg", "4j", 0, 0.3292, 0.5], ["Nb", "2d", 0, 0, 0.5], ["Rh", "4l", 0, 0.5, 0.2567], ["Rh", "8n", 0, 0.1623, 0.2529]], "relaxed_in": "r²SCAN", "starting_structure": "a calculated one from the Alexandria database"}, "values": {"mean_charges_e": {"Mg": 1.59, "Nb": 1.36, "Rh": -1.55}, "charges_of_unlike_sites_e": {"Rh1": -1.42, "Rh2": -1.61}, "mean_basin_volumes_Å3": {"Mg": 5.1, "Nb": 12.9, "Rh": 23.4}}, "ground_state": {"method": "r²SCAN", "program": "our DFT code", "energy_above_hull_meV_per_atom": 0, "magnetic_order": "none"}, "run_times": {"this_property": ["Our DFT code, r²SCAN single point with Bader charges (12 atoms, 480 k-points): 36 s on 4 vCPUs (AMD EPYC)."]}}